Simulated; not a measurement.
{"formula": "KMgP3O9", "space_group": "P-6c2", "property": "point defect", "of": {"defect": "interstitial O"}, "method": {"name": "HSE06 supercell at one k-point, with the atoms held where r²SCAN left them after a search in PBEsol, and corrected for its size", "program": "VASP 6.6.1, with our DFT code for the band gap and the permittivities, and pydefect 0.10.1 for the correction", "known_error": "This sort of defect wasn't checked systematically, but donors' levels deeper than 0.1 eV were 0.3 eV from measured ones on average, and anion vacancies' 0.5 eV; it binds localised holes less deeply than our study in r²SCAN, by up to 2 eV in the widest gaps."}, "notes": ["Charges from 0 to −2 were calculated, in a supercell of 84 atoms whose images lie 9.8 Å apart. There, at one mean-value k-point, away from Γ, VASP relaxed eleven defect structures with PBEsol, and then, with r²SCAN, the best at each charge that the defect held. A relaxation stops, often at its first step in the second functional, once it is predicted to gain under 4 meV more in the first or 8 meV in the second, and that gain is counted. One that runs out of steps may have up to 50 meV left. The size correction (after Kumagai and Oba) uses a static permittivity of 4.9 to 5.3 by axis.", "Only its likeliest places were calculated, so a lower one may have been missed. Only the nearest neighbours are listed, so longer bonds may be left out.", "The remaining notes are on the crystal's structure and ground state.", "A real form can lie above another if it is made at high pressure or temperature. DFT can also misrank two forms, as r²SCAN puts rutile above anatase, and hcp Co above bcc.", "The gap in r²SCAN is typically 20 to 30% too narrow, by our tests."], "caution": "Some of these results are doubtful; see the notes after them.", "structure": {"cell": {"a": 6.623, "c": 9.822}, "sites": [["K", "2a", 0, 0, 0], ["Mg", "2c", "1/3", "2/3", 0], ["P", "6k", 0.4416, 0.049, 0.25], ["O", "6k", 0.4275, 0.2839, 0.25], ["O", "12l", 0.0741, 0.4115, 0.12]], "relaxed_in": "r²SCAN", "starting_structure": "a measured one from the Crystallography Open Database"}, "values": {"host_band_gap_eV": 7.01, "stable_charges": [0, -2], "further_charges_may_be_stable": true, "transition_levels": [{"charges": "0/-2", "above_valence_band_eV": 2.89, "below_conduction_band_eV": 4.12}]}, "ground_state": {"method": "r²SCAN", "program": "our DFT code", "energy_above_hull_meV_per_atom": 6, "magnetic_order": "none"}, "notes_on_the_results": {"notes": ["VASP then ran HSE06 on three of the defect's structures and on the perfect cell, with the atoms held. Those are the states that were stable in r²SCAN or might become so, and the hybrid hasn't tested any other charge. The valence-band top is the perfect cell's highest level, moved by r²SCAN's step from its k-point to the true top, and the gap of 7.0 eV is HSE06's by our DFT code.", "As the Fermi level rises through the gap, the defect's charge goes from 0 to −2. (0/−2) lies 2.89 eV above the valence-band top and 4.12 eV below the conduction-band bottom. It takes more than one electron at once (negative U), and there the charge −1 lies 0.36 eV higher. No positive state was found to be stable in the gap.", "Counting from the valence-band top, the study from r²SCAN's energies, in the same gap, has (0/−1) unsettled at 1.90 eV; (−1/−2) at 3.77 eV. That study's energy at a charge of −1 isn't plain r²SCAN's, whose self-interaction tends to spread a carrier. The trapped hole's energy is taken from its orbital, as calculated in the same structure without that carrier.", "At a charge of −2, it has 1 P at 1.50 Å, and one P atom has moved 1.1 Å towards it. At a charge of 0, it has 1 O at 1.48 Å and 1 P at 1.61 Å, and one O atom has moved 0.8 Å away from it.", "At a charge of 0, HSE06 leaves a force of 1.3 eV/Å, net of any in the perfect cell, on an atom, so that state might gain up to some tenths of an eV by relaxing. With self-interaction taken out, the study in r²SCAN traps a hole 3.77 eV from the valence-band top, at a charge of −1. Methods can differ by half an eV or more on such a carrier, even on one structure.", "No run was made at a positive charge, since the search stops where PBEsol shows no level of the defect's own for more holes, so such a state isn't ruled out.", "HSE06 often makes so wide a gap too narrow, by a few tenths of an eV or, in the widest, by over 2 eV, so levels may lie further from one edge or both than is given, and one just inside the true gap may be missed.", "The remaining notes are on the crystal's structure and ground state.", "The crystal lies 6 meV per atom above another structure of this formula, one from our own calculations in space group R3."]}, "run_times": {"this_property": ["Our DFT code, r²SCAN single point (28 atoms, 48 k-points): 18 s on 4 vCPUs (AMD EPYC).", "Our DFT code, HSE06 single point with band energies (28 atoms, 18 k-points, bands at 1 k-point): 48 s on 16 vCPUs (AMD EPYC).", "Our DFT code, r²SCAN single point with band energies (28 atoms, 75 k-points, bands at 4 k-points): 18 s on 4 vCPUs (AMD EPYC).", "Our DFT code, r²SCAN DFPT Γ-point phonons, permittivity and Born charges with their ground state (28 atoms, 48 k-points, further k-points of its own for the field's response): 70 s on 16 vCPUs (AMD EPYC).", "pydefect, finite-size charge corrections, 17 runs: 2 to 3 s each on 4 vCPUs, summing to 39 s.", "Its runs, timed or not, include those on the perfect crystal, and the semilocal search for the defect's structures."]}}